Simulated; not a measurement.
{"material": "A free film of polar orthorhombic (Pca2₁) ZrO2 with (001) faces, 4 layers of cations thick, at its crystal's own lattice, bare", "series": ["A free film of polar orthorhombic (Pca2₁) ZrO2 with (001) faces, at its crystal's own lattice, bare. What changes is the thickness.", "A free film of a compound in the phase polar orthorhombic (Pca2₁) with (001) faces, 4 layers of cations thick, at its crystal's own lattice, bare. What changes is the compound.", "A free film of ZrO2 with faces that come from the fluorite cube's {100}, 4 layers of cations thick, at its crystal's own lattice, bare. What changes is the phase and its face.", "A free film of polar orthorhombic (Pca2₁) ZrO2 with (001) faces, 4 layers of cations thick, bare. What changes is the strain.", "A free film of polar orthorhombic (Pca2₁) ZrO2 with (001) faces, 4 layers of cations thick, at its crystal's own lattice. What changes is what cancels the polarisation's bound charge.", "A free film of polar orthorhombic (Pca2₁) ZrO2 with (001) faces, 4 layers of cations thick, at its crystal's own lattice, with both faces ended alike. What changes is the ending."], "method": "Plane-wave PAW DFT in VASP 6.6.1, with static nuclei and a 600 eV cutoff, on a neutral periodic film of Zr8O16 with 14 Å of vacuum and a dipole correction. It was cut from the crystal's r²SCAN+rVV10 structure (indexed on a cell of 5.273, 5.062 and 5.085 Å at 90.0°, 90.0° and 90.0°), with a face of 5.062 × 5.273 Å at 90.0°. Energies are on a 2×2 k-mesh that is shifted off Γ. Levels are on a 2×2 one with Γ, which can miss a band's edge, and so are HSE06's energies, as differences from r²SCAN+rVV10's. One-shot HSE06 is HSE06's energy and levels on r²SCAN+rVV10's orbitals, without self-consistency. There is no vibrational energy, substrate or electrode. The learned potential PET-MAD, with an electrostatic term of ours, relaxed 311 arrangements of a face on 1 cut between the layers of cations, with the inside held, and then 48 whole films. It also relaxed 3 starts made from the forms that like films take at another thickness or strain, in a smaller cell or in a like compound. With steps from PET-MAD, r²SCAN+rVV10 relaxed 7 structures, and this is the lowest. The others ended +0.12, +0.73, +0.90, +0.90, +0.90 and +0.90 eV from it. One that only DFT keeps may have little or no barrier against leaving its phase. No larger cell was searched, and no other phase unless this film or a like one fell into it. Every atom was free, with no symmetry. The other functionals' values are single points on that structure and on its crystal's. By our own marks, a film keeps its phase if at most a twentieth of its middle layers' bonds break, as few are new, and as vectors they lie within 0.35 Å of the crystal's on average. A bond that moves by over 1.2 Å counts as broken.", "known_errors": ["r²SCAN+rVV10's bare surface energies, as means over Wulff shapes, against 17 measured on oxides, nearly all by calorimetry on powders: 28% off on average (our mark is 25%), and 7 are too large in size; the changes between them are 79% off (mark 50%), and 37 of 49 go the right way. This missed our marks. The measurements disagree too: monoclinic ZrO2 has 3.45 J/m² by its heat of solution (Radha et al., 2009), and 1.93 by that of adsorbing water (Drazin and Castro, 2015).", "r²SCAN+rVV10's shifts of the outer atoms, against 18 from diffraction on TiO2, Al2O3, MgO and ZnO: 64% off on average (our mark is 40%), and 12 are too large in size; 16 of 18 have the right sign. This missed our marks.", "The crystals' ionisation energies in HSE06, one-shot or self-consistent, against 9 from photoemission on oxides and GaN: 7% off on average (our mark is 10%), and 3 are too large in size; the changes between them are 71% off (mark 50%), and 24 of 27 go the right way. This missed our marks.", "A search with twice the effort, from another seed, found a lower form, by over 0.02 J/m², in 0 of 40 bare films that keep their phase. The largest gain was 0.00 J/m², or 0% of their mean surface energy.", "The records give the forms so found, but a film with no such start may have missed as much.", "In PBEsol, Quantum ESPRESSO's energies for each area differ from VASP's by 1.1% on average, in 82 of our bare films.", "On average over the 319 of our bare ZrO2 films that had both, one-shot HSE06 differs from self-consistent HSE06 by 0.2% in the energy for each area, +0.05 eV (+0.6%) in the ionisation energy and +0.12 eV (+2.4%) in the gap."], "doubts": ["Some of these results are doubtful; see the notes after them."], "thickness_at_the_crystal's_density_nm": 1.02, "r²SCAN+rVV10_phase": "Of the 42 bonds that its middle has as cut, it has broken 12, and it has made 4 new. As vectors they lie 0.96 Å from the crystal's. The coordination there is 6.0. So it has left its phase, as it was cut. Of the compound's crystals that we calculated, each turned and strained to fit, the nearest to its middle is monoclinic (P2₁/c), with the atoms a root-mean-square 0.24 Å off, and the next is non-polar orthorhombic (Pbcn), at 0.28 Å. That is no close fit.", "energies": {"about": "The film's energy over that of its crystal, for the area of its two faces, so it's their mean.", "excess_energy_J_per_m2": {"r²SCAN+rVV10": 1.723, "r²SCAN": 1.449, "PBEsol": 1.405, "LDA": 1.719, "one-shot HSE06": 1.314, "HSE06": 1.314, "spread_as_percent_of_the_main_value": 24}, "the_compound's_usual_phase": "monoclinic (P2₁/c)", "the_film's_energy_over_that_phase's_crystal_meV_per_cation": {"r²SCAN+rVV10": 752.6, "r²SCAN": 653.7, "PBEsol": 637.6, "LDA": 756.0, "one-shot HSE06": 609.6, "HSE06": 609.9}, "its_own_crystal's_part_of_that_meV_per_cation": {"r²SCAN+rVV10": 34.8, "r²SCAN": 50.0, "PBEsol": 52.3, "LDA": 40.1, "one-shot HSE06": 62.4, "HSE06": 62.7}}, "r²SCAN+rVV10_stress": {"about": "The film's stress beyond its crystal's, as the mean of its two faces. It's positive where a face would shrink, and x is along the cell's first axis.", "excess_stress_N_per_m": {"xx": 1.39, "yy": 4.32, "xy": 5.26}}, "r²SCAN+rVV10_polarisation": {"the_crystal's_bound_charge_by_formal_charges": "0.91 e on each face of the cell (55 μC/cm²), positive on the bottom"}, "levels_eV": {"the_top's_vacuum_over_the_bottom's": {"r²SCAN+rVV10": 0.0, "r²SCAN": 0.0, "PBEsol": 0.0, "LDA": 0.0, "HSE06": 0.0}, "about_the_edges": "Against the vacuum beside each face. The film's own edges are its last filled and first empty levels, wherever in the film they lie.", "the_film's_own_edges": {"r²SCAN+rVV10": {"top": {"ionisation_energy": 7.36, "electron_affinity": 3.38}, "bottom": {"ionisation_energy": 7.36, "electron_affinity": 3.38}, "gap": 3.99}, "one-shot HSE06": {"top": {"ionisation_energy": 8.13, "electron_affinity": 2.94}, "bottom": {"ionisation_energy": 8.13, "electron_affinity": 2.94}, "gap": 5.19}, "HSE06": {"top": {"ionisation_energy": 8.07, "electron_affinity": 3.01}, "bottom": {"ionisation_energy": 8.07, "electron_affinity": 3.01}, "gap": 5.06}}}, "r²SCAN+rVV10_structure": {"about": "Coordinations are Hoppe's effective ones, with their weighted bond lengths. An anion's charge is Bader's, with its hydrogens'. A face's anions are those down to 1.2 Å under its outer layer of cations.", "space_group_within_0.05_A": "P-1", "its_cut_leaves_two_like_faces": false, "the_crystal": {"coordination": 6.8, "bond_A": 2.148, "bader_charge_e": 2.68, "anions": ["4 O on 3 cations at 2.12 Å, -1.33 e", "4 O on 4 cations at 2.19 Å, -1.35 e"]}, "layers_of_cations_from_the_top": {"coordination": [4.8, 6.0, 6.0, 4.8], "bond_A": [2.061, 2.118, 2.118, 2.061], "bader_charge_e": [2.6, 2.66, 2.66, 2.6]}, "spacings_between_them_A": [2.672, 2.672, 2.671], "their_changes_from_the_crystal's_percent": [5.1, 5.1, 5.1], "each_face's_anions_and_any_foreign_ones_inside": {"top": ["2 O on 2 cations at 2.04 Å, -1.28 e", "1 O on 3 cations at 2.07 Å, -1.30 e", "1 O on 4 cations at 2.26 Å, -1.37 e"], "bottom": ["2 O on 2 cations at 2.04 Å, -1.28 e", "1 O on 3 cations at 2.07 Å, -1.30 e", "1 O on 4 cations at 2.26 Å, -1.37 e"]}, "cell_A": [[5.062, 0.0, 0.0], [0.0, 5.273, 0.0], [0.0, 0.0, 24.0]], "fractional_positions": {"O": "0.1368 0.2886 0.7087; 0.5964 0.7994 0.6980; 0.6471 0.2900 0.6383; 0.0609 0.7504 0.6250; 0.1179 0.2353 0.5998; 0.5234 0.6932 0.5838; 0.5879 0.1966 0.5277; 0.9812 0.7444 0.5103; 0.0540 0.2560 0.4897; 0.4474 0.8039 0.4722; 0.5120 0.3072 0.4162; 0.9174 0.7649 0.4002; 0.9745 0.2500 0.3750; 0.3882 0.7105 0.3617; 0.4392 0.2011 0.3020; 0.8987 0.7120 0.2913", "Zr": "0.8957 0.0455 0.6709; 0.3655 0.5368 0.6630; 0.8321 0.4563 0.5621; 0.2824 0.9539 0.5492; 0.7530 0.0464 0.4508; 0.2032 0.5440 0.4379; 0.6700 0.4638 0.3370; 0.1398 0.9551 0.3291"}}, "notes_on_the_results": {"doubts": ["This film has left the phase that it was cut from, so its values are those of what it became, and its energy for each area isn't that phase's surface energy. "]}, "run_times": ["a crystal's r²SCAN+rVV10 relaxation in VASP, with steps from PET-MAD, 10 runs (12 to 24 atoms): 274 to 1,537 s each on 16 vCPUs (AMD EPYC, Intel Xeon).", "a search of the faces with the learned potential PET-MAD, 2 runs (24 atoms): 201 to 666 s each on 16 vCPUs (AMD EPYC, Intel Xeon).", "a film's r²SCAN+rVV10 relaxation in VASP, with steps from PET-MAD, 7 runs (24 atoms): 262 to 2,157 s each on 16 vCPUs (AMD EPYC, Intel Xeon).", "relaxations with the learned potential PET-MAD (24 atoms): 35 s on 8 vCPUs (Intel Xeon).", "a film's single points in VASP, in r²SCAN+rVV10, r²SCAN, PBEsol and the LDA, with Bader's charges by critic2 (24 atoms): 291 s on 16 vCPUs (AMD EPYC).", "a film's one-shot HSE06 single point in VASP, after one in r²SCAN+rVV10 (24 atoms): 175 s on 16 vCPUs (Intel Xeon).", "a film's HSE06 single point in VASP, after one in r²SCAN+rVV10 (24 atoms): 1,262 s on 16 vCPUs (Intel Xeon).", "a crystal's single points in VASP, in r²SCAN+rVV10, r²SCAN, PBEsol and the LDA, with Bader's charges by critic2 (12 atoms): 222 s on 8 vCPUs (AMD EPYC).", "a crystal's one-shot HSE06 single point in VASP, after one in r²SCAN+rVV10, 3 runs (12 atoms): 152 to 197 s each on 8 vCPUs (AMD EPYC).", "a crystal's HSE06 single point in VASP, after one in r²SCAN+rVV10 (12 atoms): 718 s on 16 vCPUs (AMD EPYC).", "a crystal's single points in VASP, in r²SCAN+rVV10, r²SCAN, PBEsol and the LDA, with Bader's charges by critic2, 2 runs (12 atoms): 179 to 240 s each on 16 vCPUs (AMD EPYC).", "a crystal's HSE06 single point in VASP, after one in r²SCAN+rVV10, 2 runs (12 atoms): 1,148 to 1,197 s each on 32 vCPUs (AMD EPYC).", "a crystal's r²SCAN+rVV10 relaxation in VASP, with steps from PET-MAD, 2 runs (12 atoms): 330 to 446 s each on 8 vCPUs (Intel Xeon)."]}